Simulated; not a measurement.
{"formula": "Zr5Fe2Bi", "space_group": "I4/mcm", "property": "altermagnetism and spin splitting", "method": {"name": "r²SCAN", "program": "dft", "known_error": "Its classing of a given order agreed with a second analysis for all 137 antiferromagnets in our tests, so it is as sure as the calculated order and structure."}, "notes": ["The values leave out spin–orbit coupling.", "The remaining notes are on the crystal's structure and ground state.", "r²SCAN puts the magnetic metals Cr, Fe and Co too low in energy beside many of their compounds, so one that has been made can seem unstable, most of all where that element is among its competing phases.", "r²SCAN can give a metal moments that are too large, or that the real one lacks, and can choose the wrong order."], "caution": "The crystal's structure or ground state is in some doubt; see the notes after the results.", "structure": {"cell": {"a": 7.108, "c": 13.202}, "sites": [["Zr", "4c", 0, 0, 0], ["Zr", "16l", 0.1543, 0.6543, 0.1353], ["Fe", "8h", 0.3609, 0.8609, 0], ["Bi", "4a", 0, 0, 0.25]], "relaxed_in": "r²SCAN", "starting_structure": "a calculated one from the Alexandria database"}, "values": {"is_altermagnet": false, "largest_spin_moment_within_a_sphere_μB": 2.29, "best_other_order_less_best_altermagnet_meV_per_magnetic_atom": -108}, "ground_state": {"method": "r²SCAN", "program": "dft", "energy_above_hull_meV_per_atom": 115, "magnetic_order": "antiferromagnetic"}, "notes_on_the_results": {"notes": ["In the calculated order, spins are opposed in all of the Fe–Fe pairs at 2.80 Å and in half at 3.89 Å. The real crystal's pattern can be another.", "It isn't an altermagnet, since a translation takes one spin's atoms to the other's, which makes the two spins' bands the same at every k-point. Of the orders that were searched, the best altermagnet lies 108 meV per Fe higher. That compares the best order of each sort on the structure and k-points of the search's rougher runs, and so leaves out what each gains by relaxing.", "The remaining notes are on the crystal's structure and ground state.", "In its magnetic order, a distortion shifts atoms by up to 0.03 Å, which is averaged out in the structure that is given."]}}